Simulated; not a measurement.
{"formula": "CaNbF6", "space_group": "C2", "property": "magnetic ground state among collinear orders", "method": {"name": "r²SCAN", "program": "dft", "known_error": "On insulators without a U in our tests, it told rightly whether a magnet has a net moment or is an antiferromagnet in 124 of 135, missed measured ordered moments by 0.4 μB on average, and gave an order to 9 of 22 that really have none. Its competing phases and elements may have used any of our builds. Put on one zero, their energies agreed within 0.13 meV per atom in nine of ten, but about one magnetic run in fifty ended in another state."}, "notes": ["The moments are spins alone, and a site's is that within a sphere whose radius is about 0.4 of its atom's shortest bond. That holds only a third to three quarters of a 4d or 5d ion's spin."], "caution": "Some of these results are doubtful; see the notes after them.", "structure": {"cell": {"a": 5.066, "b": 9.508, "c": 5.163, "beta": 90.76}, "sites": [["Ca", "2a", 0, 0, 0], ["Nb", "2b", 0, 0.3267, 0.5], ["F", "4c", 0.1264, 0.175, 0.7331], ["F", "4c", 0.1495, 0.477, 0.7285], ["F", "4c", 0.195, 0.8426, 0.734]], "relaxed_in": "r²SCAN", "starting_structure": "a calculated one from the Alexandria database"}, "values": {"magnetic_order": "ferromagnetic", "kind_of_order_is_decided_in_this_method": false, "net_moment_μB_per_formula_unit": 1.0, "magnetisation_T": 0.094, "site_moments_μB": {"Nb": 0.49}, "list_of_orders_from_another_structure_or_filling": [{"order": "spins opposed in half of the Nb–Nb pairs at 5.17 Å and 2/3 at 5.25 Å", "energy_meV_per_magnetic_atom": -166}, {"order": "spins opposed in none of the Nb–Nb pairs at 5.17 Å and 2/3 at 5.25 Å", "energy_meV_per_magnetic_atom": -158}, {"order": "spins opposed in all of the Nb–Nb pairs at 5.17 Å and 2/3 at 5.25 Å", "energy_meV_per_magnetic_atom": -158}, {"order": "parallel spins", "energy_meV_per_magnetic_atom": 0}]}, "ground_state": {"method": "r²SCAN", "program": "dft", "energy_above_hull_meV_per_atom": 35}, "notes_on_the_results": {"notes": ["By their coarse meshes of k-points, the list's energies can be several meV off.", "The crystal's relaxation began in space group P312 with 8 atoms in the primitive cell, and didn't keep that symmetry.", "Another structure of this formula, one built by analogy with a form of CaVF₆, in space group R-3, lies 6 meV per atom below the crystal.", "The magnetic order is undecided, since the lowest states are too close to rank with confidence. One of them has opposed spins and no net moment, and the values are for another.", "This is the lowest state found from ten collinear starts. The list's distances and energies, per Nb, are from rougher runs with fewer k-points, on the structure to which parallel spins first relaxed. With the two compared states relaxed and with the full k-points, the best other state lies 0.1 meV per Nb higher. The gap depends on the order: in r²SCAN and on the same k-points, another state, with opposed spins and no net moment, has a gap that is 0.08 eV wider. The list leaves out further states, from +6.9 up. In the list, the state at 0 is a metal.", "Parallel spins gain 213 meV per Nb on leaving the crystal's symmetry, under which the electrons share a degenerate level's orbitals equally. That comes from filling some of those orbitals rather than others, together with the distortion, and mostly from the filling if the atoms hardly move.", "The list is from before parallel spins gained 213 meV per Nb, so its differences hold much of that gain, and aren't couplings of the spins.", "Without a U, the gap in r²SCAN of a compound with moments on an open d shell can be several times too narrow."]}}